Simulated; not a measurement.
{"formula": "SrFeF4", "space_group": "I4/mcm", "property": "orbital make-up of the electronic states", "method": {"name": "r²SCAN+U (U = 2.5 eV on Fe), with Löwdin's projections of the states", "program": "our DFT code", "known_error": "In our tests on eleven compounds of Cr to Ni, VASP's U, which acts on other orbitals than our DFT code's, gave the d states 1 to 9 points more of the valence edge, in one made the lowest empty state another band's, and moved the d states' centre up by up to 0.4 eV and the anion's p down by up to 0.6 in the five where those were compared, while another choice of orbitals often changes a share by 10 to 60% of itself."}, "notes": ["Our DFT code projects the states on free atoms' orbitals, made orthogonal by Löwdin's method, and our own script averages over energy, so counts and shares are approximate.", "A shell's centre is the mean energy of the middle 80% of its filled states, over all its element's atoms, and its marks are the means around their 10% and 90% points. Its count includes its share of the bonds, so a formally empty shell has one too.", "What a shell has below the lowest energy that is counted, as in the 2s bands of N, O and F, is left out, so its count can be short.", "Energies are from the valence-band top, and states are counted down to −12 eV. A shell may have gaps between its marks, so its centre is a mean and needn't be a level. Weight in a distant band can pull a mark far out, and the centre too.", "The U lowers the filled states of the shell that it acts on and raises the empty ones, so these figures depend on its size.", "The shares of the highest filled and the lowest empty state are means over any states that are degenerate with them. Those within 0.3 eV can differ, since a flatter band nearby can outweigh that state.", "The rest of the states lies in shells that aren't named, such as most elements' outer s, or in no orbital, as between the atoms. Most metals' empty p shells aren't projected on, so their neighbours' counts and shares take in part of that weight.", "The empty d shell of Sr is projected on for the shares, and not for the counts.", "The d shell of Sr is wide enough to take in part of the neighbours' states, so its weight in the filled states can be too high.", "The remaining notes are on the crystal's structure and ground state.", "In our tests on five chlorides and bromides, the gap in r²SCAN with a U was up to 1.5 eV too narrow. We have tested no fluoride, whose gap may be several eV too narrow.", "r²SCAN+U can choose the wrong magnetic order, or give one to a crystal that really has none."], "caution": "The crystal's structure or ground state is in some doubt; see the notes after the results.", "structure": {"cell": {"a": 5.697, "c": 10.898}, "sites": [["Sr", "4a", 0, 0, 0.25], ["Fe", "4d", 0, 0.5, 0], ["F", "16l", 0.1767, 0.6767, 0.1261]], "relaxed_in": "r²SCAN+U (U = 2.5 eV on Fe)", "starting_structure": "a calculated one from the Alexandria database"}, "values": {"filled_shells": {"Fe 3d": {"electrons_per_atom": 6.1, "centre_eV": -3.49, "lower_mark_eV": -6.2, "upper_mark_eV": -0.3}, "F 2p": {"electrons_per_atom": 5.8, "centre_eV": -4.54, "lower_mark_eV": -5.9, "upper_mark_eV": -3.4}}, "shares_within_0.3_eV_of_the_valence_band_top_percent": {"Fe 3d": 86, "F 2p": 6, "Sr 4d": 1, "the rest": 7}, "shares_within_0.3_eV_of_the_conduction_band_bottom_percent": {"Fe 3d": 94, "F 2p": 4, "the rest": 1}, "shares_of_the_highest_filled_state_percent": {"Fe 3d": 86, "F 2p": 7, "Sr 4d": 1, "the rest": 7}, "shares_of_the_lowest_empty_state_percent": {"Fe 3d": 81, "F 2p": 3, "Sr 4d": 1, "the rest": 15}}, "ground_state": {"method": "r²SCAN+U", "program": "our DFT code", "energy_above_hull_meV_per_atom": 58, "magnetic_order": "antiferromagnetic", "kind_of_order_is_decided_in_this_method": false}, "notes_on_the_results": {"notes": ["The remaining notes are on the crystal's structure and ground state.", "Another structure of this formula, one built by analogy with a form of BaFeF₄, in space group Cmc2_1, lies 24 meV per atom below the crystal.", "The magnetic order is undecided, since the lowest states are too close to rank with confidence.", "The electrons with a U may settle in several states, and this is the lowest that a search found in this cell."]}, "run_times": {"this_property": ["Our DFT code, r²SCAN+U single point with density of states, 2 runs (24 atoms, 75 k-points, 500-point k-mesh for the density of states, spin-polarised): 61 to 69 s each on 16 vCPUs (AMD EPYC).", "Of these, the runs added for the analysis of the shells (methods run: r²SCAN+U) used 18 vCPU-minutes.", "Of these, the runs added for the analysis of the band edges (methods run: r²SCAN+U) used 16 vCPU-minutes.", "A calculation may also rest on runs that weren't added for it."]}}